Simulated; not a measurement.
{"formula": "Al2AmSe4", "space_group": "Cccm", "property": "relaxed structure and formation energy", "method": {"name": "r²SCAN+rVV10", "program": "dft", "known_error": "On compounds of Pa to Cm in our tests, with or without rVV10, it missed over 50 measured formation enthalpies by 0.07 to 0.08 eV per atom and 147 volumes by 2.2% on average."}, "notes": ["DFT took every step of the relaxation. No distortion of lower symmetry was looked for, except any that an order of spins or orbitals brings, so the crystal may be unstable against one.", "The values with spin–orbit coupling rest on a further run, with no atom moved and the spins started along c. All the others leave it out. With Pa to Cm we haven't tested the coupling's effect on the formation energy against measurement, and it can differ much between functionals and between programs.", "The hull is built from a list of measured and predicted phases of these elements, in the same method. Most of those were relaxed by a learned potential and then loosely by DFT, which in a few left the potential's cell as it was.", "In our tests the cohesive energies of Th to Cm missed by up to 1 eV per atom.", "The density takes Am's mass number as 243.", "A label such as Se1 counts that element's sites, in the structure's order.", "Our list of phases has no other structure of this formula, so none was compared.", "Nearly all the compounds of Am from which the hull is built are copies of like elements' compounds, so a missing competing phase is likelier than usual.", "A partly filled 5f shell has several states in r²SCAN, and a calculation can end in one that is up to 0.1 eV per atom above the lowest, with another gap and another ranking of the magnetic orders. In our tests against measurement, r²SCAN bound trivalent americium too weakly, by about 0.8 eV for each Am atom, and tetravalent by 0.4. So it can make americium divalent where it really isn't.", "The moments on americium are the spins alone, without the orbital moment. In trivalent americium, the usual kind, the orbital moment cancels the spin, so americium may really have no moment.", "Americium has no stable isotope, so this crystal is radioactive.", "With spin–orbit coupling a gap in r²SCAN+rVV10 is usually too narrow, so it needn't be nearer the real one than the gap without.", "r²SCAN+rVV10 can choose the wrong magnetic order, or give one to a crystal that really has none."], "caution": "Some of these results are doubtful; see the notes after them.", "values": {"formation_energy_eV_per_atom": -1.34, "energy_above_hull_meV_per_atom": 0, "cohesive_energy_eV_per_atom": 4.33, "band_gap_eV": 1.0, "gap_is_direct": false, "least_direct_gap_eV": 1.01, "density_g_per_cm3": 5.68, "volume_Å3_per_atom": 25.59, "magnetic_order": "ferromagnetic", "kind_of_order_is_decided_in_this_method": true, "net_moment_μB_per_formula_unit": 7.0, "formation_energy_with_spin_orbit_eV_per_atom": -1.306, "band_gap_with_spin_orbit_eV": 0.41, "dimensions_of_bonding": 3, "is_polar": false, "nearest_neighbours_Å": {"Al–Se": 2.38, "Am–Se": 3.18}, "neighbours": {"Al": "4 Se (1 at 2.38, 2 at 2.40 and 1 at 2.42 Å) [AlSe₄ tetrahedron, angles 99 to 118°]", "Am": "8 Se (4 at 3.18 and 4 at 3.21 Å)", "Se1": "2 Al at 2.40 Å (80° apart) and 2 Am at 3.21 Å", "Se2": "2 Al at 2.38 and 2.42 Å (81° apart) and 2 Am at 3.18 Å"}, "shortest_distances_of_other_pairs_Å": {"Al–Al": 3.1, "Al–Am": 3.87}, "lowest_mixture_of_other_formulas": [{"formula": "Al2Se3", "space_group": "Pnma", "share_of_atoms": 0.714, "formation_energy_eV_per_atom": -0.996, "structure_is_by_analogy": true}, {"formula": "AmSe", "space_group": "Fm-3m", "share_of_atoms": 0.286, "formation_energy_eV_per_atom": -2.108, "structure_is_by_analogy": true}], "energy_above_that_mixture_meV_per_atom": -26}, "structure": {"cell": {"a": 6.214, "b": 10.717, "c": 10.762}, "sites": [["Al", "8l", 0.0011, 0.2591, 0], ["Am", "4a", 0, 0, 0.25], ["Se", "8k", 0.25, 0.25, 0.1701], ["Se", "8l", 0.2365, 0.9199, 0]], "relaxed_in": "r²SCAN+rVV10", "before_relaxation": {"source": "a guess, made by putting other elements into another crystal's structure, with its cell estimated from like compounds, by learned potentials and a fit to DFT's volumes", "space_group": "Cccm", "cell": {"a": 6.182, "b": 10.844, "c": 10.864}, "sites": [["Al", "8l", 0.0008, 0.2588, 0], ["Am", "4a", 0, 0, 0.25], ["Se", "8k", 0.25, 0.25, 0.1673], ["Se", "8l", 0.2367, 0.9168, 0]]}}, "notes_on_the_results": {"notes": ["One compound that might be among its lowest competing phases, Al₅Am₉Se₂₁ (structure by analogy, space group R3, with 70 atoms in its primitive cell), went uncalculated, so the energy above the hull may be too low.", "Through its 4 Se, Al shares edges with 2 Al and 2 Am, and corners with 4 Am. Through its 8 Se, Am shares edges with 4 Al and 2 Am, and corners with 8 Al and 4 Am.", "The formation energy is relative to fcc Al, double hcp Am (antiferromagnetic in r²SCAN+rVV10, unlike the real metal) and trigonal Se.", "The Al₂Se₃ in the mixture lies 5 meV per atom below a measured form, which is in space group Cc (COD 2310488).", "The relaxed crystal is itself among the listed phases, one built by analogy with a form of EuAl₂Se₄.", "The band gap is indirect, from a point near k = (0.19, 1, 0) to Γ. Both edges of the gap belong to the majority spin. The least direct gap within one spin lies at Γ. r²SCAN puts the filled 5f levels of americium too high and the empty ones too low, so the real gap may be much wider than r²SCAN's. Here k is in the reciprocal axes of the conventional cell."]}, "run_times": {"relaxation_and_ground_state": ["r²SCAN+rVV10 single point, 3 runs (14 atoms, 32 k-points, spin-polarised): from 53 s to 68 s (light settings) on 4 vCPUs, summing to 3.0 min.", "r²SCAN+rVV10 single point, 13 runs (spin-polarised): from 37 s (28 atoms, 16 k-points, light settings) to 4.8 min (56 atoms, 32 k-points) on 16 vCPUs (Intel Xeon), summing to 18 min.", "r²SCAN+rVV10 relaxation (14 atoms, 32 k-points, spin-polarised, 5 steps): 63 s on 16 vCPUs (Intel Xeon).", "r²SCAN+rVV10 single point with band energies, 3 runs (14 atoms, spin-polarised): from 38 s (16 k-points, bands at 14 k-points) to 79 s (128 k-points, bands at 54 k-points) on 16 vCPUs (Intel Xeon), summing to 3.0 min.", "r²SCAN+rVV10+SOC single point with band energies, 2 runs (14 atoms, 16 k-points): 88 s (bands at 14 k-points) and 6.3 min (with a search for the band edges over many further k-points) on 16 vCPUs.", "Together these used 8.2 vCPU-hours."]}}